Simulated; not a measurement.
{"series": "Core levels after adsorption of the chlorosilanes on bare cubic TaN(100), distorted", "what_changes": "the number of Cl", "about": "These values are gathered from the members' own records, and the series may have further members that aren't given here. A pair of members is compared in the methods that have both. The methods disagree on it if two put it in opposite orders, each by more than any stated margin, and it's otherwise too close to tell if one is within that margin. Signs are counted likewise. A percentage is null where the mean size is within the margin. Agreement between methods doesn't show that they're right.", "quantities": [{"quantity": "Si 2p3/2 binding energy from the Fermi level, in eV", "methods_and_checks": ["Plane-wave PAW DFT in VASP 6.6.1, as the difference of total energies with and without a core hole, corrected on a surface for the hole's periodic images. Each functional takes the same structure, which r²SCAN+rVV10 in our DFT code relaxed, mostly from a learned potential's proposal. Each element's binding energies are tied to one measured line, so the functionals' agreement on their size shows little, and it's their changes between members that test them. The runs have a frozen core, and on our test molecules r²SCAN's 2p shifts of Al, Si, P and S were on average 6 to 7% larger than all-electron PySCF's, by up to 0.6 eV, and some metals' were off by as large a share or more. A small shift whose initial- and final-state parts nearly cancel can be off by a larger one. A member with unlike atoms of an element gives the sort that its note names. Unless the quantity names an element, that atom can be of another element from one member to the next, as the one that binds comes first. Outside metals each face has its own zero, its vacuum level, so a change of binding energy between faces includes that of their potentials, and spectra wouldn't show it as it stands. Members can differ in their site and coverage, and their own records have the known errors."], "members": [{"member": "SiH4", "note": "2p3/2 of Si in SiH4, bonded to 4 H, and to N of the surface; its own record has a doubt; its sort is unchecked against measurements. Here the slab is probably too thin or too distorted, so Ta's lines may be off by 0.8 eV, which can be most of a shift, and others are less sure.", "r²SCAN": 101.56, "RPBE": 101.45, "PBEsol": 101.38}, {"member": "SiH2Cl2", "note": "2p3/2 of Si in SiH2Cl2, bonded to 2 H and 2 Cl, and to N of the surface; its own record has a doubt; its sort is unchecked against measurements. Here the slab is probably too thin or too distorted, so Ta's lines may be off by 0.8 eV, which can be most of a shift, and others are less sure.", "r²SCAN": 102.18, "RPBE": 102.05, "PBEsol": 101.96}, {"member": "SiHCl3", "note": "2p3/2 of Si in SiHCl3, bonded to H and 3 Cl, and to Ta of the surface; its own record has a doubt; its sort is unchecked against measurements. Here the slab is probably too thin or too distorted, so Ta's lines may be off by 0.8 eV, which can be most of a shift, and others are less sure.", "r²SCAN": 101.26, "RPBE": 101.22, "PBEsol": 101.25}, {"member": "SiCl4", "note": "2p3/2 of Si in SiCl4, bonded to 4 Cl, and to Ta of the surface; its own record has a doubt; its sort is unchecked against measurements. Here the slab is probably too thin or too distorted, so Ta's lines may be off by 0.8 eV, which can be most of a shift, and others are less sure.", "r²SCAN": 101.85, "RPBE": 101.76, "PBEsol": 101.8}], "agreement": {"margin": 0.1, "all methods": {"on_each_member's_sign": {"agree": 4, "disagree": 0}, "on_each_pair's_order": {"agree": 6, "disagree": 0}}, "RPBE against r²SCAN": {"on_each_member's_sign": {"agree": 4, "disagree": 0}, "on_each_pair's_order": {"agree": 6, "disagree": 0}, "mean_difference": -0.0925, "mean_absolute_difference_as_percent_of_the_mean_size": 0.1, "mean_absolute_difference_in_changes_between_members_as_percent_of_their_mean_size": 9.5}, "PBEsol against r²SCAN": {"on_each_member's_sign": {"agree": 4, "disagree": 0}, "on_each_pair's_order": {"agree": 6, "disagree": 0}, "mean_difference": -0.115, "mean_absolute_difference_as_percent_of_the_mean_size": 0.1, "mean_absolute_difference_in_changes_between_members_as_percent_of_their_mean_size": 24.9}}}, {"quantity": "shift of the named atom's line from the free molecule's, in eV", "methods_and_checks": ["Plane-wave PAW DFT in VASP 6.6.1, as the difference of total energies with and without a core hole, corrected on a surface for the hole's periodic images. Each functional takes the same structure, which r²SCAN+rVV10 in our DFT code relaxed, mostly from a learned potential's proposal. Each element's binding energies are tied to one measured line, so the functionals' agreement on their size shows little, and it's their changes between members that test them. The runs have a frozen core, and on our test molecules r²SCAN's 2p shifts of Al, Si, P and S were on average 6 to 7% larger than all-electron PySCF's, by up to 0.6 eV, and some metals' were off by as large a share or more. A small shift whose initial- and final-state parts nearly cancel can be off by a larger one. A member with unlike atoms of an element gives the sort that its note names. Unless the quantity names an element, that atom can be of another element from one member to the next, as the one that binds comes first. Outside metals each face has its own zero, its vacuum level, so a change of binding energy between faces includes that of their potentials, and spectra wouldn't show it as it stands. Members can differ in their site and coverage, and their own records have the known errors."], "members": [{"member": "SiH4", "note": "2p3/2 of Si in SiH4, bonded to 4 H, and to N of the surface; counted from free SiH4's Si bonded to 4 H; its own record has a doubt; its sort is unchecked against measurements. Here the slab is probably too thin or too distorted, so Ta's lines may be off by 0.8 eV, which can be most of a shift, and others are less sure.", "r²SCAN": -2.26, "RPBE": -2.47, "PBEsol": -2.23}, {"member": "SiH2Cl2", "note": "2p3/2 of Si in SiH2Cl2, bonded to 2 H and 2 Cl, and to N of the surface; counted from free SiH2Cl2's Si bonded to 2 H and 2 Cl; its own record has a doubt; its sort is unchecked against measurements. Here the slab is probably too thin or too distorted, so Ta's lines may be off by 0.8 eV, which can be most of a shift, and others are less sure.", "r²SCAN": -3.39, "RPBE": -3.46, "PBEsol": -3.29}, {"member": "SiHCl3", "note": "2p3/2 of Si in SiHCl3, bonded to H and 3 Cl, and to Ta of the surface; counted from free SiHCl3's Si bonded to H and 3 Cl; its own record has a doubt; its sort is unchecked against measurements. Here the slab is probably too thin or too distorted, so Ta's lines may be off by 0.8 eV, which can be most of a shift, and others are less sure.", "r²SCAN": -5.0, "RPBE": -4.92, "PBEsol": -4.64}, {"member": "SiCl4", "note": "2p3/2 of Si in SiCl4, bonded to 4 Cl, and to Ta of the surface; counted from free SiCl4's Si bonded to 4 Cl; its own record has a doubt; its sort is unchecked against measurements. Here the slab is probably too thin or too distorted, so Ta's lines may be off by 0.8 eV, which can be most of a shift, and others are less sure.", "r²SCAN": -5.07, "RPBE": -4.97, "PBEsol": -4.69}], "agreement": {"margin": 0.1, "all methods": {"on_each_member's_sign": {"agree": 4, "disagree": 0}, "on_each_pair's_order": {"agree": 5, "disagree": 0, "too_close_to_tell": 1}}, "RPBE against r²SCAN": {"on_each_member's_sign": {"agree": 4, "disagree": 0}, "on_each_pair's_order": {"agree": 5, "disagree": 0, "too_close_to_tell": 1}, "mean_difference": -0.025, "mean_absolute_difference_as_percent_of_the_mean_size": 2.9, "mean_absolute_difference_in_changes_between_members_as_percent_of_their_mean_size": 10.8}, "PBEsol against r²SCAN": {"on_each_member's_sign": {"agree": 4, "disagree": 0}, "on_each_pair's_order": {"agree": 5, "disagree": 0, "too_close_to_tell": 1}, "mean_difference": 0.218, "mean_absolute_difference_as_percent_of_the_mean_size": 5.5, "mean_absolute_difference_in_changes_between_members_as_percent_of_their_mean_size": 13.0}}}, {"quantity": "shift from the substrate's own line, of a surface atom that the species has changed, in eV", "methods_and_checks": ["Plane-wave PAW DFT in VASP 6.6.1, as the difference of total energies with and without a core hole, corrected on a surface for the hole's periodic images. Each functional takes the same structure, which r²SCAN+rVV10 in our DFT code relaxed, mostly from a learned potential's proposal. Each element's binding energies are tied to one measured line, so the functionals' agreement on their size shows little, and it's their changes between members that test them. The runs have a frozen core, and on our test molecules r²SCAN's 2p shifts of Al, Si, P and S were on average 6 to 7% larger than all-electron PySCF's, by up to 0.6 eV, and some metals' were off by as large a share or more. A small shift whose initial- and final-state parts nearly cancel can be off by a larger one. A member with unlike atoms of an element gives the sort that its note names. Unless the quantity names an element, that atom can be of another element from one member to the next, as the one that binds comes first. Outside metals each face has its own zero, its vacuum level, so a change of binding energy between faces includes that of their potentials, and spectra wouldn't show it as it stands. Members can differ in their site and coverage, and their own records have the known errors."], "members": [{"member": "SiH4", "note": "1s of surface N bonded to 5 Ta, and to Si of the species; its own record has a doubt; its sort is unchecked against measurements. Here the slab is probably too thin or too distorted, so Ta's lines may be off by 0.8 eV, which can be most of a shift, and others are less sure.", "r²SCAN": -0.48, "RPBE": -0.49, "PBEsol": -0.49}, {"member": "SiH2Cl2", "note": "4f7/2 of surface Ta bonded to 5 N, and to Cl of the species; its own record has a doubt; its sort is unchecked against measurements. Here the slab is probably too thin or too distorted, so Ta's lines may be off by 0.8 eV, which can be most of a shift, and others are less sure.", "r²SCAN": -0.11, "RPBE": -0.14, "PBEsol": -0.15}, {"member": "SiHCl3", "note": "4f7/2 of surface Ta bonded to 5 N, and to Cl of the species; its own record has a doubt; its sort is unchecked against measurements. Here the slab is probably too thin or too distorted, so Ta's lines may be off by 0.8 eV, which can be most of a shift, and others are less sure.", "r²SCAN": -0.02, "RPBE": -0.06, "PBEsol": -0.07}, {"member": "SiCl4", "note": "4f7/2 of surface Ta bonded to 5 N, and to Cl of the species; its own record has a doubt; its sort is unchecked against measurements. Here the slab is probably too thin or too distorted, so Ta's lines may be off by 0.8 eV, which can be most of a shift, and others are less sure.", "r²SCAN": -0.12, "RPBE": -0.15, "PBEsol": -0.16}], "agreement": {"margin": 0.1, "all methods": {"on_each_member's_sign": {"agree": 3, "disagree": 0, "too_close_to_tell": 1}, "on_each_pair's_order": {"agree": 3, "disagree": 0, "too_close_to_tell": 3}}, "RPBE against r²SCAN": {"on_each_member's_sign": {"agree": 3, "disagree": 0, "too_close_to_tell": 1}, "on_each_pair's_order": {"agree": 3, "disagree": 0, "too_close_to_tell": 3}, "mean_difference": -0.0275, "mean_absolute_difference_as_percent_of_the_mean_size": 15.1, "mean_absolute_difference_in_changes_between_members_as_percent_of_their_mean_size": 6.5}, "PBEsol against r²SCAN": {"on_each_member's_sign": {"agree": 3, "disagree": 0, "too_close_to_tell": 1}, "on_each_pair's_order": {"agree": 3, "disagree": 0, "too_close_to_tell": 3}, "mean_difference": -0.035, "mean_absolute_difference_as_percent_of_the_mean_size": 19.2, "mean_absolute_difference_in_changes_between_members_as_percent_of_their_mean_size": 8.6}}}, {"quantity": "Cl 2p3/2 binding energy from the Fermi level, in eV", "methods_and_checks": ["Plane-wave PAW DFT in VASP 6.6.1, as the difference of total energies with and without a core hole, corrected on a surface for the hole's periodic images. Each functional takes the same structure, which r²SCAN+rVV10 in our DFT code relaxed, mostly from a learned potential's proposal. Each element's binding energies are tied to one measured line, so the functionals' agreement on their size shows little, and it's their changes between members that test them. The runs have a frozen core, and on our test molecules r²SCAN's 2p shifts of Al, Si, P and S were on average 6 to 7% larger than all-electron PySCF's, by up to 0.6 eV, and some metals' were off by as large a share or more. A small shift whose initial- and final-state parts nearly cancel can be off by a larger one. A member with unlike atoms of an element gives the sort that its note names. Unless the quantity names an element, that atom can be of another element from one member to the next, as the one that binds comes first. Outside metals each face has its own zero, its vacuum level, so a change of binding energy between faces includes that of their potentials, and spectra wouldn't show it as it stands. Members can differ in their site and coverage, and their own records have the known errors."], "members": [{"member": "SiH2Cl2", "note": "2p3/2 of Cl in SiH2Cl2, bonded to Si, and to Ta of the surface; its own record has a doubt; its sort is unchecked against measurements. Here the slab is probably too thin or too distorted, so Ta's lines may be off by 0.8 eV, which can be most of a shift, and others are less sure.", "r²SCAN": 199.86, "RPBE": 199.82, "PBEsol": 199.76}, {"member": "SiHCl3", "note": "2p3/2 of Cl in SiHCl3, bonded to Si, and to Ta of the surface; its own record has a doubt; its sort is unchecked against measurements. Here the slab is probably too thin or too distorted, so Ta's lines may be off by 0.8 eV, which can be most of a shift, and others are less sure.", "r²SCAN": 199.35, "RPBE": 199.34, "PBEsol": 199.32}, {"member": "SiCl4", "note": "2p3/2 of Cl in SiCl4, bonded to Si, and to Ta of the surface; its own record has a doubt; its sort is unchecked against measurements. Here the slab is probably too thin or too distorted, so Ta's lines may be off by 0.8 eV, which can be most of a shift, and others are less sure.", "r²SCAN": 199.32, "RPBE": 199.29, "PBEsol": 199.27}], "agreement": {"margin": 0.1, "all methods": {"on_each_member's_sign": {"agree": 3, "disagree": 0}, "on_each_pair's_order": {"agree": 2, "disagree": 0, "too_close_to_tell": 1}}, "RPBE against r²SCAN": {"on_each_member's_sign": {"agree": 3, "disagree": 0}, "on_each_pair's_order": {"agree": 2, "disagree": 0, "too_close_to_tell": 1}, "mean_difference": -0.0267, "mean_absolute_difference_as_percent_of_the_mean_size": 0.0, "mean_absolute_difference_in_changes_between_members_as_percent_of_their_mean_size": 5.6}, "PBEsol against r²SCAN": {"on_each_member's_sign": {"agree": 3, "disagree": 0}, "on_each_pair's_order": {"agree": 2, "disagree": 0, "too_close_to_tell": 1}, "mean_difference": -0.06, "mean_absolute_difference_as_percent_of_the_mean_size": 0.0, "mean_absolute_difference_in_changes_between_members_as_percent_of_their_mean_size": 13.0}}}]}